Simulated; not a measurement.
{"material": "amorphous SiO₂/largely crystalline HfO₂ with an oxide layer of 75% La and 25% Dy", "family": "dipole layers between amorphous silica and largely crystalline hafnia", "design": {"dopant": "La", "codopant": "Dy", "share": 25}, "added_cations_1e14_per_cm2": {"Dy": 1.81, "La": 5.44}, "method": "Learned potentials made this structure. NEP89 quenched the two films, and PET-MAD relaxed them, and then, with every mass set to 25 u, melted the middle of the stack at 5000 K, held it at 3200 K for 4.5 ps, cooled it to 1400 K in 9 ps and then to 100 K, and relaxed it. r²SCAN in our DFT code at 500 eV (PAW, Γ point, dipole correction) then relaxed it for up to 12 steps, towards 0.12 eV/Å. Atoms tagged 0 stayed where the potentials put them, and those tagged 2 moved as one body. The undoped stacks' and crystalline oxides' values were calculated beforehand in our DFT code, with the same PAW files. A threshold shift is the vacuum step of a blank, which is the same stack with a layer of HfO₂, less this stack's. The learned potential is poor for open 4f shells, so it melted Y in place of Dy, and only the DFT relaxation tells the two apart. There Dy is trivalent, with its 4f electrons held in the core, so their levels are left out of the gap.", "check_against_measurements": "This method missed its check: for six elements, differences between mean shifts were 0.32 V off, where 0.25 was allowed and predicting no change gives 0.44. That supports a large change's direction, and not its size. The other quantities are unchecked. Measured with Dy alone, in other stacks: about −0.25 V from a 1 nm cap, of which an unknown share reached the interface (Van Elshocht et al., Journal of Vacuum Science and Technology B 27, 209, 2009).", "limits": "There is no silicon channel, gate metal or fixed charge, and the layer was put at the interface by hand. The potentials have no explicit long-range electrostatics. PET-MAD's energies favour large dipoles more than r²SCAN's do, so it probably exaggerates differences between layers. The slab's free faces can set its gap. The melt's height is fixed by an assumed volume for each oxide, which the added thickness mostly repeats.", "note": "This is one small glass. Its step scatters from glass to glass by 0.6 to 1.2 V, depending on the layer, so only the mean of many is a prediction. A state's shares are as our DFT code divides it among the atoms, and another division would give other shares.", "caution": "Some of these results are doubtful; see the notes after them.", "zero_of_the_shifts": "The blank only adds HfO₂ to HfO₂, which should shift nothing, yet its vacuum step lies 0.26 ± 0.05 V from that of the stack with no layer, for an unknown cause. So the zero of these shifts is unsure by about that much, and those from the blank were mostly more negative than the measured ones.", "threshold_shift_of_all_cells_V": {"mean": -0.62, "standard_error": 0.06, "cells": 127, "mean_from_the_stack_with_no_layer": -0.359}, "r2SCAN": {"vacuum_step_hafnia_less_silica_eV": -1.164, "slab_gap_eV": 3.674, "highest_filled_state_shares": {"O": 0.95, "Si": 0.04, "Hf": 0.0, "La": 0.0, "Dy": 0.01}, "lowest_empty_state_shares": {"O": 0.39, "Si": 0.0, "Hf": 0.5, "La": 0.1, "Dy": 0.0}, "threshold_shift_V": 0.147, "largest_force_left_eV_per_angstrom": 0.065, "dopants": {"Dy": {"effective_coordination_number": 5.07, "oxygen_bond_angstrom": 2.237, "share_of_its_oxygens_on_Si": 0.83, "share_of_its_oxygens_on_Hf": 0.17}, "La": {"effective_coordination_number": 5.51, "oxygen_bond_angstrom": 2.427, "share_of_its_oxygens_on_Si": 0.53, "share_of_its_oxygens_on_Hf": 0.6}}, "Si_O_Si_bridges": 38, "oxygens_on_one_Si": 20, "O_O_bonds": 0}, "structure_from_the_learned_potentials": {"cell_angstrom": [10.5, 10.5, 29.0], "elements": "O Si O O O Si Si Si Si O O Si O O O O Si O O O O O O Si O Si O O O O O Si O O O O Si O O Si O O Si O Si Si O O O Si Si Si Si O Si Si O Si O O O Si Si O O O O O O O O O O Hf O O O Hf Hf Hf O O O Hf O O O O Hf Hf Hf Hf O Hf Hf O O O O O Hf Hf O O O Hf Hf Hf O O O O O O O Hf O O O O O O O Hf O O Hf Hf Hf O O Hf O O O O Hf O O O O O O Hf La O La O La Dy O La La O O O O O La O O O Dy O", "tags": "10011101111111000001100011010111011110101011100001010001110100000111000122221112212121111111212211222121222122221112111221121212211122112211221211111111111111111111", "positions_angstrom": [[6.71, 9.321, 11.378], [4.524, 10.298, 5.708], [1.972, 4.996, 6.254], [3.194, 10.385, 9.726], [1.225, 4.698, 10.131], [1.929, 3.224, 14.408], [3.104, 3.962, 6.824], [2.995, 8.475, 16.554], [5.406, 8.505, 10.998], [1.225, 8.66, 10.04], [5.719, 7.081, 11.811], [2.469, 9.461, 10.861], [4.656, 3.852, 12.606], [7.691, 3.499, 10.573], [4.598, 0.019, 7.346], [3.506, 0.895, 5.045], [0.924, 6.164, 6.719], [7.426, 4.479, 6.101], [9.435, 8.549, 8.418], [1.185, 6.306, 12.404], [8.382, 7.269, 12.462], [1.912, 10.171, 6.65], [0.801, 6.593, 8.288], [9.848, 1.529, 6.052], [3.832, 8.692, 11.56], [7.24, 6.411, 11.731], [3.828, 8.836, 5.484], [6.869, 1.29, 11.611], [4.62, 3.964, 6.157], [1.729, 9.92, 12.188], [3.522, 5.692, 10.733], [0.133, 7.716, 9.211], [3.237, 8.404, 8.002], [8.362, 2.75, 13.221], [2.187, 3.323, 12.79], [2.555, 4.596, 15.059], [3.543, 2.825, 11.979], [7.57, 10.186, 7.301], [9.756, 4.586, 11.887], [2.565, 8.672, 6.528], [7.29, 5.015, 12.623], [9.697, 3.078, 6.459], [8.322, 3.837, 12.039], [4.051, 1.373, 12.39], [7.04, 4.446, 16.18], [2.15, 1.126, 5.928], [9.974, 0.565, 7.365], [9.91, 5.659, 6.335], [6.497, 2.114, 6.688], [2.847, 4.546, 9.846], [7.138, 0.727, 6.118], [7.781, 0.09, 11.142], [8.919, 4.444, 6.807], [8.658, 4.427, 8.426], [4.135, 9.626, 8.631], [7.346, 4.535, 9.358], [5.287, 8.789, 9.403], [0.383, 5.547, 11.218], [6.092, 4.233, 8.303], [9.095, 10.217, 11.96], [2.488, 2.455, 6.824], [8.942, 10.105, 8.184], [6.124, 3.7, 6.76], [1.508, 7.546, 6.045], [8.492, 1.073, 5.273], [7.278, 5.981, 10.135], [8.402, 0.178, 9.594], [10.076, 6.824, 10.462], [3.309, 4.565, 8.289], [6.03, 0.002, 5.172], [0.724, 1.404, 5.195], [3.258, 3.062, 10.41], [3.56, 2.753, 22.137], [5.31, 3.87, 22.418], [0.063, 5.28, 21.937], [5.303, 5.241, 23.887], [3.51, 5.26, 18.303], [7.197, 10.414, 19.766], [6.952, 5.266, 19.712], [7.063, 1.287, 23.528], [7.061, 0.03, 21.946], [2.548, 3.131, 17.557], [1.809, 10.49, 23.9], [8.628, 2.617, 18.529], [7.057, 8.004, 22.129], [4.294, 8.558, 15.558], [1.959, 9.095, 20.324], [5.266, 4.218, 20.247], [10.05, 9.582, 15.822], [3.53, 10.354, 19.459], [0.002, 4.863, 19.807], [1.923, 5.165, 16.954], [3.548, 5.281, 21.937], [9.248, 2.147, 15.109], [8.814, 3.868, 22.421], [8.807, 5.243, 23.888], [5.917, 6.794, 19.111], [10.366, 3.7, 18.248], [8.815, 10.491, 23.898], [5.31, 10.491, 23.901], [5.308, 9.121, 22.428], [3.509, 3.49, 19.397], [3.557, 0.029, 21.944], [8.122, 1.914, 16.76], [0.062, 2.754, 22.139], [3.554, 6.532, 23.522], [1.811, 3.871, 22.425], [0.134, 10.083, 19.753], [0.062, 0.031, 21.94], [0.056, 8.005, 22.132], [5.314, 2.434, 23.948], [1.803, 7.684, 23.952], [3.749, 0.384, 17.407], [1.072, 6.311, 18.874], [0.037, 9.086, 17.982], [3.562, 1.284, 23.528], [8.515, 4.134, 15.56], [9.295, 0.996, 19.404], [7.13, 4.277, 17.87], [1.813, 2.433, 23.955], [5.308, 7.681, 23.95], [0.362, 3.268, 14.684], [3.552, 8.536, 18.119], [7.055, 6.534, 23.517], [1.802, 3.962, 20.328], [7.053, 5.28, 21.933], [9.91, 7.191, 17.882], [8.808, 9.122, 22.424], [0.062, 1.282, 23.528], [5.281, 9.482, 20.252], [8.715, 8.011, 16.426], [1.99, 1.273, 17.016], [7.064, 2.754, 22.134], [8.804, 7.683, 23.949], [1.899, 9.615, 16.038], [8.854, 6.238, 19.247], [1.806, 9.122, 22.425], [3.556, 8.004, 22.138], [6.882, 1.777, 19.212], [8.669, 3.925, 20.288], [1.807, 5.242, 23.899], [8.812, 2.434, 23.955], [1.63, 0.769, 18.978], [0.056, 6.535, 23.522], [3.525, 6.929, 19.821], [2.452, 6.976, 16.373], [9.137, 6.231, 14.618], [0.038, 5.92, 16.494], [3.534, 5.908, 12.912], [6.055, 2.195, 13.355], [4.222, 1.693, 19.54], [5.778, 1.453, 16.951], [6.158, 7.929, 17.011], [2.591, 1.865, 15.031], [5.982, 3.411, 15.54], [0.13, 1.066, 16.345], [5.474, 0.682, 14.757], [6.837, 6.016, 15.81], [3.52, 10.322, 14.04], [8.885, 0.207, 14.749], [10.469, 8.295, 14.383], [6.801, 9.879, 17.904], [10.292, 8.609, 12.275], [8.807, 9.178, 20.304]]}, "structure_after_r2SCAN": {"cell_angstrom": [10.5, 10.5, 29.0], "elements": "O Si O O O Si Si Si Si O O Si O O O O Si O O O O O O Si O Si O O O O O Si O O O O Si O O Si O O Si O Si Si O O O Si Si Si Si O Si Si O Si O O O Si Si O O O O O O O O O O Hf O O O Hf Hf Hf O O O Hf O O O O Hf Hf Hf Hf O Hf Hf O O O O O Hf Hf O O O Hf Hf Hf O O O O O O O Hf O O O O O O O Hf O O Hf Hf Hf O O Hf O O O O Hf O O O O O O Hf La O La O La Dy O La La O O O O O La O O O Dy O", "tags": "10011101111111000001100011010111011110101011100001010001110100000111000122221112212121111111212211222121222122221112111221121212211122112211221211111111111111111111", "positions_angstrom": [[6.72, 9.277, 11.37], [4.524, 10.298, 5.708], [1.972, 4.996, 6.254], [3.169, 10.378, 9.709], [1.182, 4.685, 10.098], [1.762, 3.216, 14.334], [3.104, 3.962, 6.824], [2.744, 8.416, 16.449], [5.388, 8.505, 10.994], [1.212, 8.64, 10.026], [5.676, 7.066, 11.774], [2.445, 9.45, 10.841], [4.546, 3.821, 12.606], [7.623, 3.482, 10.545], [4.598, 0.019, 7.346], [3.506, 0.895, 5.045], [0.924, 6.164, 6.719], [7.426, 4.479, 6.101], [9.435, 8.549, 8.418], [1.12, 6.282, 12.382], [8.332, 7.268, 12.39], [1.912, 10.171, 6.65], [0.801, 6.593, 8.288], [9.848, 1.529, 6.052], [3.813, 8.701, 11.545], [7.191, 6.405, 11.675], [3.828, 8.836, 5.484], [6.792, 1.247, 11.558], [4.62, 3.964, 6.157], [1.68, 9.891, 12.162], [3.464, 5.687, 10.738], [0.12, 7.707, 9.202], [3.237, 8.404, 8.002], [8.252, 2.726, 13.166], [2.058, 3.285, 12.726], [2.391, 4.576, 15.0], [3.44, 2.809, 11.949], [7.57, 10.186, 7.301], [9.697, 4.558, 11.841], [2.565, 8.672, 6.528], [7.241, 5.018, 12.576], [9.697, 3.078, 6.459], [8.258, 3.822, 12.003], [3.951, 1.352, 12.342], [6.825, 4.433, 16.086], [2.15, 1.126, 5.928], [9.974, 0.565, 7.365], [9.91, 5.659, 6.335], [6.497, 2.114, 6.688], [2.81, 4.546, 9.834], [7.138, 0.727, 6.118], [7.76, 0.074, 11.134], [8.919, 4.444, 6.807], [8.658, 4.427, 8.426], [4.135, 9.626, 8.631], [7.334, 4.53, 9.338], [5.286, 8.796, 9.4], [0.335, 5.523, 11.191], [6.092, 4.233, 8.303], [9.085, 10.246, 11.959], [2.488, 2.455, 6.824], [8.942, 10.105, 8.184], [6.124, 3.7, 6.76], [1.508, 7.546, 6.045], [8.492, 1.073, 5.273], [7.254, 5.983, 10.09], [8.4, 0.165, 9.594], [10.041, 6.807, 10.434], [3.309, 4.565, 8.289], [6.03, 0.002, 5.172], [0.724, 1.404, 5.195], [3.204, 3.054, 10.377], [3.312, 2.756, 22.043], [5.062, 3.873, 22.324], [-0.185, 5.283, 21.843], [5.055, 5.244, 23.793], [3.241, 5.229, 18.226], [6.971, 10.406, 19.678], [6.705, 5.26, 19.602], [6.814, 1.29, 23.434], [6.812, 0.034, 21.852], [2.3, 3.101, 17.479], [1.561, 10.494, 23.806], [8.404, 2.611, 18.466], [6.809, 8.007, 22.035], [4.022, 8.426, 15.413], [1.725, 9.089, 20.23], [5.012, 4.227, 20.153], [9.795, 9.577, 15.744], [3.304, 10.335, 19.344], [-0.243, 4.861, 19.725], [1.654, 5.11, 16.873], [3.3, 5.284, 21.843], [9.068, 2.146, 15.062], [8.565, 3.872, 22.327], [8.558, 5.247, 23.794], [5.677, 6.773, 18.969], [10.142, 3.698, 18.165], [8.567, 10.494, 23.804], [5.062, 10.495, 23.807], [5.059, 9.125, 22.334], [3.253, 3.473, 19.318], [3.309, 0.032, 21.85], [7.918, 1.911, 16.702], [-0.186, 2.757, 22.045], [3.305, 6.535, 23.428], [1.562, 3.874, 22.331], [-0.094, 10.078, 19.659], [-0.186, 0.035, 21.846], [-0.192, 8.009, 22.038], [5.066, 2.437, 23.854], [1.554, 7.687, 23.858], [3.54, 0.356, 17.288], [0.814, 6.315, 18.813], [-0.212, 9.084, 17.902], [3.313, 1.288, 23.434], [8.305, 4.12, 15.484], [9.066, 0.99, 19.333], [6.89, 4.256, 17.774], [1.565, 2.437, 23.861], [5.06, 7.685, 23.856], [0.198, 3.271, 14.632], [3.338, 8.514, 17.998], [6.807, 6.538, 23.423], [1.545, 3.943, 20.241], [6.805, 5.283, 21.839], [9.676, 7.182, 17.813], [8.56, 9.125, 22.33], [-0.186, 1.286, 23.434], [5.033, 9.47, 20.165], [8.478, 7.996, 16.338], [1.779, 1.242, 16.923], [6.816, 2.758, 22.04], [8.555, 7.687, 23.855], [1.684, 9.59, 15.964], [8.6, 6.225, 19.154], [1.558, 9.125, 22.331], [3.307, 8.008, 22.044], [6.656, 1.773, 19.147], [8.424, 3.921, 20.198], [1.559, 5.245, 23.805], [8.563, 2.438, 23.861], [1.405, 0.749, 18.879], [-0.192, 6.539, 23.428], [3.304, 6.923, 19.716], [2.145, 6.941, 16.331], [8.929, 6.229, 14.56], [-0.221, 5.889, 16.438], [3.459, 5.894, 12.932], [5.944, 2.141, 13.304], [3.989, 1.679, 19.404], [5.551, 1.494, 16.907], [5.926, 7.935, 16.88], [2.4, 1.849, 14.961], [5.785, 3.388, 15.438], [-0.079, 1.046, 16.257], [5.326, 0.649, 14.721], [6.597, 5.995, 15.7], [3.361, 10.317, 14.01], [8.632, 0.216, 14.695], [10.281, 8.308, 14.324], [6.562, 9.879, 17.827], [10.241, 8.578, 12.221], [8.572, 9.164, 20.214]]}, "notes_on_the_results": {"known_limit": "Where our DFT code holds a lanthanide's 4f shell in the core, it uses pslibrary's PAW files with an added f projector. That projector was set by agreement with VASP, so a repeat in VASP isn't wholly independent. "}, "run_times": ["melt and quench of 2 cells with the learned potential PET-MAD, 64 runs (164 atoms): 2,838 to 6,521 s each on 4 vCPUs (AMD EPYC, Intel Xeon).", "r²SCAN relaxation in our DFT code, 127 runs (164 atoms): 148 to 838 s each on 16 vCPUs (AMD EPYC, Intel Xeon).", "HSE06 single point in our DFT code, 4 runs (164 atoms): 502 to 893 s each on 16 vCPUs (AMD EPYC, Intel Xeon)."]}